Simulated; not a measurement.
{"title": "Selective deposition: binding and first reactions of AlMe₃ [trimethylaluminium] on a disordered RuO₂ layer on Ru(0001), with 3.8 OH per nm² (a model of ruthenium's native oxide)", "notation": "A star marks what is bound to the surface. Me is methyl.", "series": [{"series": "Selective deposition: AlMe₃ [trimethylaluminium] on each surface", "what_changes": "the surface"}, {"series": "Selective deposition: each precursor on a disordered RuO₂ layer on Ru(0001), with 3.8 OH per nm² (a model of ruthenium's native oxide)", "what_changes": "the precursor"}], "method": {"slab": "The slab has 3 atomic layers of the metal, of which the lowest is held at the bulk's places, under 16 formula units of RuO₂ that a learned potential cooled from 1400 K. r²SCAN+rVV10 chose the places of three split water molecules, and then relaxed shaken forms and the potential's annealed ones, until 60 further shakes gained under 0.02 eV. For this record DFT relaxed all but the 25 held atoms of the slab's 132 (Ru₉₁H₆O₃₅), in a periodic cell of 13.49 by 13.49 Å at 120° (1.57 nm²) that is 30 Å high.", "dft": "Plane-wave PAW DFT, with a cutoff of 540 eV (around which the plane waves fade out), the single k-point (0.25, 0.25), Gaussian smearing of 0.2 eV and a dipole correction. Each gas is one molecule in a box, at the same cutoff. Structures were converged on r²SCAN+rVV10's own forces, to 0.03 eV/Å unless a doubt says otherwise, by our optimiser, in which a learned potential only chooses the next point. Each energy is then a single point with a search for lower electronic states, magnetic ones included. The values in optB88-vdW, rev-vdW-DF2 and RPBE are such single points on r²SCAN+rVV10's structures, and not those methods' own minima or saddles. RPBE has no dispersion term, so can put a state that dispersion binds, as it does a large adsorbed molecule, far too high.", "search_for_poses": "Poses of the whole molecule were proposed by the learned potential PET-MAD-S 1.6.0, the learned potential PET-OMat-S 1.0.0 and another learned potential, from 320 starts and by brief heating. DFT relaxed 7 of the lowest. The bound state is the lowest that stayed whole, of those and of the reactions' own starts, and a lower one may exist.", "search_for_reactions": "The sorts of reaction were chosen by rule, from the molecule's groups and the face's sites. Each was searched with the potential PET-MAD (PET-MAD-S 1.6, learned from r²SCAN without spin), with D3(BJ) added, from many docked starts at a few sites of each kind and from the lowest poses, by climbing from half-made bonds and by driving them. DFT followed the likeliest paths of the likeliest sorts, going by their tops and by how firmly their products are held. A product is its own path's, and a lower one may lie at another site. A saddle has a negative curvature in DFT, and was followed down on both sides. No barrier was searched for between the gas, the bound state and a path's own start. A lower path, or another reaction altogether, may exist.", "warnings": "The optimiser's points go through the program's interface for dynamics, which can warn of a trajectory's energy whenever the search jumps to an unrelated structure. A real change of electronic state at a given structure shows against its single point, and is then listed as a doubt.", "states": "All of these are r²SCAN+rVV10's, unless a key names another method. An atom's number is its place in the cell, and a bonded neighbour is any atom within about 1.3 times the sum of the covalent radii, which at a saddle can be a mere contact. Energies count from the surface before the step, with any arriving gas far away. An imaginary wavenumber is from DFT's curvature along a direction that the optimiser's model gave, so its size is a lower limit. Atoms' moments are Hirshfeld's. Where a molecule has no bound empty level, its LUMO is a state of its box. A d band's centre is taken from 10 eV below the Fermi level to 5 eV above. The dipole is the whole cell's, and is positive where its positive end is on top. Positions are those of the molecule and the atoms that hold it, with the vacuum along +z."}, "known_errors": ["This method's transition states missed our check against measurements: r²SCAN+rVV10 put 18 of 19, mostly of small molecules on silicon and metals, lower against the gas than experiments do, and was off by 0.38 eV on average (76% of their mean size, or 3.7 decades in a rate at 250 °C), and rev-vdW-DF2 by 0.30 eV (59%). A second check judged r²SCAN+rVV10's mean errors by pass marks that we fixed beforehand. Its measurements are mostly of small molecules, and its desorptions mostly of weakly bound ones, near 200 K. The 55 free-energy barriers to desorption from metals were 22% off, mostly too high, which passes, but is no better than guessing one value for all (rev-vdW-DF2 was 30% off, mostly too low, and misses). Without Au and Ag r²SCAN+rVV10's error is 32%, which would miss. The 31 on bare oxides and graphite were 18% off, which passes (rev-vdW-DF2 was 29% off, and misses). The 20 prefactors of desorption were 1.5 decades off, mostly too high, which only just passes, but is no better than guessing one value for all. The 16 free-energy barriers to a first reaction on metals were 26% off, mostly too low, which misses (rev-vdW-DF2 was 26% off, mostly too low, and misses). The 14 free-energy barriers to a layer's decomposition on metals were 51% off, mostly too high, which misses, and is no better than guessing one value for all (rev-vdW-DF2 was 50% off, and misses). The worst was four times too high, in a perfect layer that left its fragments no free site, and 3 more layers gave no value. The 10 chances that a precursor reacts at a collision were 4.2 decades off, too high in 8, which misses, and is no better than guessing one value for all (rev-vdW-DF2 was 4.0 decades off, too high in 8, and misses). About half of those references are our estimates from the dose that saturates a face, whereas the calculation is for its best site. The 12 chances that H₂ or CH₄ reacts at a collision with a metal were 1.6 decades off, too high in 12, which passes (rev-vdW-DF2 was 1.0 decades off, too high in 10, and passes). The 43 full layers' densities were 27% off, which misses. On metals the outcome was right for 42 of 43 molecules that react on heating, and 18 of 27 that leave whole, which misses. Another 5 of its slowest cases hadn't ended. No rate was checked for a precursor of Mo, Ru or Hf, on a native oxide, or for any precursor on a layer.", "In r²SCAN+rVV10, 39 bound states moved by 0.02 eV on average (1% of the binding), and by 0.2 eV at most. The tops of 34 fastest reactions moved by 0.11 eV (11% of the barrier): four were lower by 0.1 to 0.5 eV, and three were higher, the worst by 0.8 and 1.2 eV. Once a slower reaction's top fell by 0.5 eV, which made it the fastest. Both searches share their potentials and their rules for sites, so they can miss the same path.", "Outside the rates, energies are electronic ones, extrapolated to no smearing, with no zero-point, thermal or entropy terms and no spin–orbit coupling. They hold for this slab and coverage, and the slab's size wasn't varied for this case.", "The face is one ideal slab, without steps, defects or impurities other than any that its description names, and it carries one such molecule in each cell.", "These are calculated steps on ideal slabs, and no forecast of whether or where a film grows, even where the methods agree. A rule that we built on such steps called 22 of 50 published cases of selective deposition rightly (44%), where always saying “no selectivity” gets 25."], "doubts": ["Some of these results are doubtful; see the notes after them."], "binding": {"value": {"quantity": "adsorption energy, which is negative where it binds. With its sign turned it's the barrier to desorption, if none lies in the way of adsorption", "eV": {"r²SCAN+rVV10": -2.31, "optB88-vdW": -1.88, "rev-vdW-DF2": -1.74, "RPBE": -0.36}, "agreement": "The slab's 3 methods with dispersion agree on the sign, and span 0.57 eV, or 25% of r²SCAN+rVV10's value. RPBE, without dispersion, has the same sign as r²SCAN+rVV10."}, "relaxed_poses_above_the_lowest_in_r²SCAN+rVV10_eV": "0.00 (it reacted), 0.00 (it reacted), 0.02 (it reacted), 2.74 (it reacted), 3.40, 3.41, 4.10. These are the relaxations' own energies, before any search for a lower magnetic state.", "held_by": "1 bond between its Al and the face's O and 2 bonds between its C and the face's Ru", "shortest_distances_Å": {"its Al to the face's O": 1.78, "its C to the face's Ru": 2.18}, "its_most_stretched_bond": "Al–C, by 11%", "states": {"the surface alone": {"bonded_neighbours_Å": {"O113": "Ru115 1.95, Ru91 1.96, Ru118 1.98", "Ru118": "O110 1.81, O111 1.87, O77 1.90, O113 1.98, O130 2.06"}, "bader_charges_e": {"O113": -0.93, "Ru118": 1.8}, "moments_muB": {"cell": -3.83, "O113": -0.05, "Ru118": -0.09}, "work_function_eV": 5.54, "d_band_centres_from_the_fermi_level_eV": {"Ru118": -1.68}, "cell's_moment_by_method_muB": {"r²SCAN+rVV10": 3.8, "rev-vdW-DF2": 0.0, "optB88-vdW": 0.0, "RPBE": 0.4}, "dipole_e_Å": -0.24}, "the free molecule": {"bonded_neighbours_Å": {"Al133": "C134 1.95, C138 1.95, C142 1.95"}, "bader_charges_e": {"Al133": 2.35}, "homo_lumo_gap_eV": {"r²SCAN+rVV10": 5.74}}, "the bound molecule": {"bonded_neighbours_Å": {"O113": "Al133 1.78, Ru115 2.04, Ru91 2.05, Ru118 2.09", "Ru118": "O110 1.90, O111 1.94, O130 2.05, O113 2.09, O77 2.16, C138 2.18", "Al133": "O113 1.78, C142 1.92, C134 2.12, C138 2.17, H140 2.02"}, "bader_charges_e": {"O113": -1.23, "Ru118": 1.49, "Al133": 2.45, "sum over the atoms from the gas": 0.88}, "moments_muB": {"cell": -5.74, "O113": 0.0, "Ru118": -0.27, "Al133": 0.0}, "work_function_eV": 4.69, "dipole_e_Å": 0.5}}, "vibrations": {"method": "r²SCAN+rVV10, harmonic, with imaginary wavenumbers written as negative", "moving_atoms": "C3H9AlO", "zero_point_energy_less_the_reactants_eV": 0.15, "wavenumbers_per_cm": [3152, 3117, 3102, 3096, 3078, 3051, 3013, 2920, 2874, 1493, 1477, 1442, 1427, 1419, 1390, 1281, 1250, 1223, 804, 787, 769, 758, 705, 680, 658, 656, 556, 463, 453, 435, 361, 327, 248, 233, 209, 187, 166, 157, 133, 114, 102, 49]}, "positions_Å": "O77 11.99 1.22 12.15; Ru91 9.49 2.55 14.07; O110 13.63 2.97 13.97; O111 10.41 0.93 14.41; O113 11.02 3.89 13.92; Ru115 11.33 5.51 12.71; Ru118 11.98 2.05 14.14; O130 12.96 0.27 14.38; Al133 11.05 3.90 15.70; C134 9.15 3.07 16.16; H135 8.66 4.04 16.26; H136 9.79 2.88 17.05; H137 8.38 2.31 16.26; C138 12.24 2.18 16.30; H139 11.64 1.36 16.70; H140 12.23 2.99 17.07; H141 13.29 1.90 16.28; C142 11.37 5.49 16.73; H143 12.38 5.87 16.55; H144 10.68 6.28 16.41; H145 11.24 5.34 17.80"}, "notes_on_the_binding": ["In optB88-vdW the atoms' moments differ much from r²SCAN+rVV10's in the surface alone and the bound molecule.", "In rev-vdW-DF2 the atoms' moments differ much from r²SCAN+rVV10's in the surface alone and the bound molecule.", "In RPBE the atoms' moments differ much from r²SCAN+rVV10's in the surface alone and the bound molecule."], "reactions": [{"sort": "scission of its Al–Me bond", "equation": "AlMe₃ → AlMe₂* + Me* (path 1 of 2)", "reacting_bonds": {"where_the_path's_search_began": "with the molecule's Al brought to an O atom bonded to three Ru, and its C to a Ru atom bonded to four O", "bonds_to_break": ["Al133–C134"], "pairs_that_the_search_drew_together": ["Al133–O101", "C134–Ru76"]}, "outcome": "No barrier was found along this path. DFT followed it downhill to the reacted state. It starts 0.29 eV below the reactants apart, with the gas's nearest atom 2.9 Å from one of the surface's.", "values": [{"quantity": "reaction energy with all the products on the surface, from the reactants apart", "eV": {"r²SCAN+rVV10": -2.56, "optB88-vdW": -2.31, "rev-vdW-DF2": -2.11, "RPBE": -0.41}, "agreement": "The slab's 3 methods with dispersion agree on the sign, and span 0.45 eV, or 18% of r²SCAN+rVV10's value. RPBE, without dispersion, has the same sign as r²SCAN+rVV10."}], "notes": ["In optB88-vdW the atoms' moments differ much from r²SCAN+rVV10's in the surface before the step and the path's end.", "In rev-vdW-DF2 the atoms' moments differ much from r²SCAN+rVV10's in the surface before the step and the path's end.", "In RPBE the atoms' moments differ much from r²SCAN+rVV10's in the surface before the step and the path's end."], "states": [{"state": "the path's start", "is": "no minimum, but the point from which DFT's free relaxation began, as the potential's search placed it", "energy_eV": -0.29, "lengths_Å": {"Al133–C134": 1.96, "Al133–O101": 4.19, "C134–Ru76": 4.72}}, {"state": "the path's end", "is": "a minimum", "energy_eV": -2.56, "lengths_Å": {"Al133–C134": 4.3, "Al133–O101": 1.92, "C134–Ru76": 2.1}, "bonded_neighbours_Å": {"Ru76": "O122 1.92, O104 2.02, O101 2.06, O95 2.12, C134 2.10, Ru65 2.70", "O101": "Al133 1.92, Ru97 2.04, Ru76 2.06, Ru106 2.17", "Al133": "O80 1.89, O101 1.92, C138 1.95, C142 1.97", "C134": "H136 1.09, H137 1.09, H135 1.09, Ru76 2.10"}, "bader_charges_e": {"Ru76": 1.22, "O101": -1.15, "Al133": 2.45, "C134": -0.15, "sum over the atoms from the gas": 0.88}, "moments_muB": {"cell": -5.14, "Ru76": -0.41, "O101": 0.0, "Al133": 0.0, "C134": 0.01}, "work_function_eV": 5.46, "dipole_e_Å": -0.17, "other_bonds_since_the_reactants": "O80–Al133 formed"}], "positions_Å": {"the path's end": "Ru65 1.25 10.05 10.16; Ru76 1.67 9.37 12.74; O80 -0.46 5.78 13.97; O95 2.60 10.75 11.42; Ru97 -0.24 7.35 12.48; O101 1.17 7.74 13.90; O104 2.92 7.91 12.12; Ru106 2.69 6.33 13.25; O122 0.60 10.55 13.81; Al133 0.14 6.96 15.31; C134 3.03 9.95 14.23; H135 3.31 10.98 13.99; H136 3.87 9.26 14.17; H137 2.50 9.89 15.18; C138 -1.26 8.06 16.11; H139 -1.10 9.13 15.92; H140 -1.25 7.92 17.20; H141 -2.26 7.82 15.75; C142 1.33 6.15 16.67; H143 1.16 5.08 16.85; H144 2.40 6.32 16.57; H145 1.05 6.63 17.61"}}, {"sort": "scission of its Al–Me bond", "equation": "AlMe₃ → AlMe₂* + Me* (path 2 of 2)", "reacting_bonds": {"where_the_path's_search_began": "with the molecule's Al brought to an O atom bonded to two Ru, and its C to a Ru atom bonded to four O and one Ru", "bonds_to_break": ["Al133–C134"], "pairs_that_the_search_drew_together": ["Al133–O116", "C134–Ru85"]}, "outcome": "One saddle was found on the path. The product has a lower form, which a learned potential found and DFT relaxed, and the way to it wasn't calculated. The reaction energy is that form's.", "values": [{"quantity": "barrier, from the bound molecule to the highest saddle", "eV": {"optB88-vdW": 0.38, "rev-vdW-DF2": 0.4, "RPBE": 0.43}}, {"quantity": "energy of the highest saddle, from the reactants apart", "eV": {"optB88-vdW": -1.5, "rev-vdW-DF2": -1.34, "RPBE": 0.07}}, {"quantity": "reaction energy with all the products on the surface, from the reactants apart", "eV": {"r²SCAN+rVV10": -3.19, "optB88-vdW": -2.97, "rev-vdW-DF2": -2.78, "RPBE": -1.48}, "agreement": "The slab's 3 methods with dispersion agree on the sign, and span 0.41 eV, or 13% of r²SCAN+rVV10's value. RPBE, without dispersion, has the same sign as r²SCAN+rVV10."}], "notes": ["In the potential, 4 of the 22 paths that were found reached the product with no saddle.", "In optB88-vdW the atoms' moments differ much from r²SCAN+rVV10's in the surface before the step, the path's start, the saddle, the path's end and the settled product.", "In rev-vdW-DF2 the atoms' moments differ much from r²SCAN+rVV10's in the surface before the step, the path's start, the saddle, the path's end and the settled product.", "In RPBE the atoms' moments differ much from r²SCAN+rVV10's in the surface before the step, the path's start, the saddle, the path's end and the settled product."], "states": [{"state": "the saddle", "is": "a saddle", "lengths_Å": {"Al133–C134": 2.13, "Al133–O116": 1.84, "C134–Ru85": 2.51}, "imaginary_wavenumber_per_cm": 210, "bonded_neighbours_Å": {"Ru85": "O99 1.96, O102 1.97, O92 2.04, O84 2.18, C134 2.51, Ru54 2.71", "O116": "Al133 1.84, Ru100 1.97, Ru103 2.00", "Al133": "O116 1.84, C138 1.96, C142 1.97, C134 2.13", "C134": "H135 1.08, H137 1.08, H136 1.09, Al133 2.13, Ru85 2.51"}, "bader_charges_e": {"Ru85": 1.09, "O116": -1.18, "Al133": 2.41, "C134": -0.62, "sum over the atoms from the gas": 0.45}, "moments_muB": {"cell": -4.53, "Ru85": -0.41, "O116": -0.06, "Al133": 0.0, "C134": 0.0}, "work_function_eV": 5.53, "dipole_e_Å": -0.22}, {"state": "the settled product", "bonded_neighbours_Å": {"Ru85": "O102 1.94, O99 1.96, O92 2.02, O84 2.13, C134 2.12, Ru54 2.87", "O116": "Al133 1.86, Ru100 2.01, Ru103 2.01", "Al133": "O124 1.85, O116 1.86, C138 1.95, C142 1.98", "C134": "H135 1.08, H136 1.09, H137 1.09, Ru85 2.12"}, "bader_charges_e": {"Ru85": 1.27, "O116": -1.16, "Al133": 2.46, "C134": -0.16}, "moments_muB": {"cell": -4.86, "Ru85": -1.11, "O116": 0.0, "Al133": 0.0, "C134": 0.01}, "work_function_eV": 5.53, "dipole_e_Å": -0.23}]}, {"sort": "exchange of its Me with the face's O–H", "equation": "O–H* + AlMe₃ → O–AlMe₂* + CH₄", "reacting_bonds": {"where_the_path's_search_began": "at an OH bonded to two Ru, with the proton of a neighbour, an OH bonded to one Ru", "bonds_to_form": ["H125–C134", "Al133–O123"], "bonds_to_break": ["O124–H125", "Al133–C134"], "pairs_that_the_search_drew_together": ["H126–O124"], "bonds_free_to_break_or_stay": ["O123–H126"]}, "outcome": "One saddle was found on the path. The product has a lower form, which a learned potential found and DFT relaxed, and the way to it wasn't calculated.", "reference": "Its energies count from another form of the surface, 0.07 eV below the prepared one in r²SCAN+rVV10, unlike the binding's. A barrier from the bound molecule, and the rates, take each state from its own form of the surface, and the plain difference of the two states' energies is 0.07 eV smaller.", "values": [{"quantity": "barrier, from the bound molecule to the highest saddle", "eV": {"r²SCAN+rVV10": 0.83, "optB88-vdW": 0.29, "rev-vdW-DF2": 0.25, "RPBE": -0.03}, "agreement": "The slab's 3 methods with dispersion span 0.58 eV, or 70% of r²SCAN+rVV10's value."}, {"quantity": "energy of the highest saddle, from the reactants apart", "eV": {"r²SCAN+rVV10": -1.49, "optB88-vdW": -1.59, "rev-vdW-DF2": -1.49, "RPBE": -0.39}, "agreement": "The slab's 3 methods with dispersion agree on the sign, and span 0.10 eV, or 7% of r²SCAN+rVV10's value. RPBE, without dispersion, has the same sign as r²SCAN+rVV10."}, {"quantity": "reaction energy with all the products on the surface, from the reactants apart", "eV": {"r²SCAN+rVV10": -2.3, "optB88-vdW": -2.42, "rev-vdW-DF2": -2.27, "RPBE": -1.19}, "agreement": "The slab's 3 methods with dispersion agree on the sign, and span 0.15 eV, or 7% of r²SCAN+rVV10's value. RPBE, without dispersion, has the same sign as r²SCAN+rVV10."}, {"quantity": "reaction energy with the by-product in the gas, from the reactants apart", "eV": {"r²SCAN+rVV10": -2.24, "optB88-vdW": -2.23, "rev-vdW-DF2": -2.13, "RPBE": -1.03}, "agreement": "The slab's 3 methods with dispersion agree on the sign, and span 0.11 eV, or 5% of r²SCAN+rVV10's value. RPBE, without dispersion, has the same sign as r²SCAN+rVV10."}, {"quantity": "the same, with the product in its settled form", "eV": {"r²SCAN+rVV10": -2.35, "optB88-vdW": -2.34, "rev-vdW-DF2": -2.24, "RPBE": -1.14}, "agreement": "The slab's 3 methods with dispersion agree on the sign, and span 0.11 eV, or 5% of r²SCAN+rVV10's value. RPBE, without dispersion, has the same sign as r²SCAN+rVV10."}, {"quantity": "desorption energy of the by-product, which includes the surface's relaxation afterwards, with no barrier searched for", "eV": {"r²SCAN+rVV10": 0.06, "rev-vdW-DF2": 0.13, "RPBE": 0.16}}], "notes": ["The search met a form of the surface 0.07 eV below the one that it began from, and energies count from the lower. A state that doesn't share that form may be too high by about as much.", "In optB88-vdW the atoms' moments differ much from r²SCAN+rVV10's in the surface before the step, the path's start, the saddle, the path's end, the surface after the step and the settled product.", "In rev-vdW-DF2 the atoms' moments differ much from r²SCAN+rVV10's in the surface before the step, the path's start, the saddle, the path's end, the surface after the step and the settled product.", "In RPBE the atoms' moments differ much from r²SCAN+rVV10's in the surface before the step, the path's start, the saddle, the path's end, the surface after the step and the settled product."], "states": [{"state": "the saddle", "is": "a saddle", "energy_eV": -1.49, "lengths_Å": {"H125–C134": 1.4, "Al133–O123": 1.81, "O124–H125": 1.23, "Al133–C134": 2.13, "H126–O124": 0.97, "O123–H126": 3.24}, "angles_deg": {"O124–H125–C134": 159, "Al133–C134–H125": 76, "C134–Al133–O123": 111, "H126–O123–Al133": 94}, "imaginary_wavenumber_per_cm": 1110, "bonded_neighbours_Å": {"O123": "Al133 1.81, Ru106 1.98, Ru100 1.99", "O124": "H126 0.97, H125 1.23, Ru100 2.00", "H125": "O124 1.23, C134 1.40", "H126": "O124 0.97", "Al133": "O123 1.81, C138 1.97, C142 1.98, C134 2.13", "C134": "H136 1.09, H137 1.09, H135 1.10, H125 1.40, Al133 2.13"}, "bader_charges_e": {"O123": -1.2, "O124": -1.12, "H125": 0.49, "H126": 0.62, "Al133": 2.44, "C134": -0.64}, "moments_muB": {"cell": -3.95, "O123": -0.02, "O124": -0.04, "H125": 0.0, "H126": 0.0, "Al133": 0.0, "C134": -0.01}, "work_function_eV": 5.47, "dipole_e_Å": -0.18}, {"state": "the path's end", "is": "a minimum", "energy_eV": -2.3, "lengths_Å": {"H125–C134": 1.1, "Al133–O123": 1.75, "O124–H125": 2.29, "Al133–C134": 2.65, "H126–O124": 0.97, "O123–H126": 3.59}, "bonded_neighbours_Å": {"O123": "Al133 1.75, Ru106 2.00, Ru100 2.02", "O124": "H126 0.97, Ru100 1.91", "H125": "C134 1.10", "H126": "O124 0.97", "Al133": "O123 1.75, C138 1.94, C142 1.95", "C134": "H136 1.09, H137 1.09, H135 1.09, H125 1.10"}, "bader_charges_e": {"O123": -1.28, "O124": -0.98, "H125": 0.01, "H126": 0.58, "Al133": 2.42, "C134": -0.08}, "moments_muB": {"cell": -3.97, "O123": -0.01, "O124": -0.15, "H125": 0.0, "H126": -0.01, "Al133": 0.0, "C134": 0.0}, "work_function_eV": 5.12, "dipole_e_Å": 0.13}, {"state": "the surface after the step", "is": "a minimum", "lengths_Å": {"Al133–O123": 1.79, "H126–O124": 0.97, "O123–H126": 3.66}, "bonded_neighbours_Å": {"O123": "Al133 1.79, Ru106 1.99, Ru100 2.08", "O124": "H126 0.97, Ru100 1.89", "H126": "O124 0.97", "Al133": "O123 1.79, O101 1.89, C138 1.93, C142 2.08"}, "bader_charges_e": {"O123": -1.25, "O124": -0.95, "H126": 0.58, "Al133": 2.47}, "moments_muB": {"cell": -2.97, "O123": -0.01, "O124": -0.17, "H126": -0.01, "Al133": 0.0}, "work_function_eV": 5.5, "cell's_moment_by_method_muB": {"r²SCAN+rVV10": 3.0, "rev-vdW-DF2": 0.0, "optB88-vdW": 0.3, "RPBE": 0.5}, "other_bonds_since_the_reactants": "Ru76–C142 and O101–Al133 formed"}, {"state": "the settled product", "bonded_neighbours_Å": {"O123": "Al133 1.79, Ru106 1.99, Ru100 2.08", "O124": "H126 0.97, Ru100 1.89", "H126": "O124 0.97", "Al133": "O123 1.79, O101 1.90, C138 1.93, C142 2.09"}, "bader_charges_e": {"O123": -1.25, "O124": -0.95, "H126": 0.58, "Al133": 2.47}, "moments_muB": {"cell": -2.92, "O123": -0.01, "O124": -0.18, "H126": -0.01, "Al133": 0.0}, "work_function_eV": 5.46, "dipole_e_Å": -0.17}]}, {"sort": "scission of one of its C–H bonds", "equation": "AlMe₃ → C₃H₈Al* + H*, by C–H scission", "reacting_bonds": {"where_the_path's_search_began": "at a C bonded to one Al and three H, with the molecule's H brought to an O atom bonded to three Ru, and its C to a Ru atom bonded to four O", "bonds_to_form": ["H136–O101"], "bonds_to_break": ["C134–H136"], "pairs_that_the_search_drew_together": ["C134–Ru76"]}, "outcome": "One saddle was found on the path.", "doubts": ["Some of these results are doubtful; see the notes after them."], "reference": "Its energies count from another form of the surface, 0.18 eV below the prepared one in r²SCAN+rVV10, unlike the binding's. A barrier from the bound molecule, and the rates, take each state from its own form of the surface, and the plain difference of the two states' energies is 0.18 eV smaller.", "values": [{"quantity": "barrier, from the bound molecule to the highest saddle", "eV": {"r²SCAN+rVV10": 1.25, "optB88-vdW": 0.92, "rev-vdW-DF2": 0.85, "RPBE": 1.02}, "agreement": "The slab's 3 methods with dispersion span 0.40 eV, or 32% of r²SCAN+rVV10's value."}, {"quantity": "energy of the highest saddle, from the reactants apart", "eV": {"r²SCAN+rVV10": -1.07, "optB88-vdW": -0.96, "rev-vdW-DF2": -0.89, "RPBE": 0.66}, "agreement": "The slab's 3 methods with dispersion agree on the sign, and span 0.18 eV, or 17% of r²SCAN+rVV10's value. RPBE, without dispersion, has the opposite sign to r²SCAN+rVV10."}, {"quantity": "largest rise to a saddle on the path itself", "definition": "The energy of the saddle less that of the path's start. It isn't that of the equation as written, since other bonds have changed too (in the path's start, O123–Al133 formed, and Al133–C134 parted).", "eV": {"r²SCAN+rVV10": 1.7, "optB88-vdW": 1.74, "rev-vdW-DF2": 1.68, "RPBE": 1.69}, "agreement": "The slab's 3 methods with dispersion span 0.06 eV, or 4% of r²SCAN+rVV10's value."}, {"quantity": "reaction energy with all the products on the surface, from the reactants apart", "eV": {"r²SCAN+rVV10": -1.82, "optB88-vdW": -1.67, "rev-vdW-DF2": -1.53, "RPBE": 0.18}, "agreement": "The slab's 3 methods with dispersion agree on the sign, and span 0.29 eV, or 16% of r²SCAN+rVV10's value. RPBE, without dispersion, has the opposite sign to r²SCAN+rVV10."}], "notes": ["In optB88-vdW the atoms' moments differ much from r²SCAN+rVV10's in the surface before the step, the path's start, the saddle and the path's end.", "In rev-vdW-DF2 the atoms' moments differ much from r²SCAN+rVV10's in the surface before the step, the path's start, the saddle and the path's end.", "In RPBE the atoms' moments differ much from r²SCAN+rVV10's in the surface before the step, the path's start, the saddle and the path's end."], "states": [{"state": "the saddle", "is": "a saddle", "energy_eV": -1.07, "lengths_Å": {"H136–O101": 1.08, "C134–H136": 1.65, "C134–Ru76": 2.16}, "angles_deg": {"C134–H136–O101": 137}, "imaginary_wavenumber_per_cm": 813, "bonded_neighbours_Å": {"Ru76": "O122 1.93, O104 1.99, O101 2.06, O95 2.12, C134 2.16, Ru65 2.68", "O101": "H136 1.08, Ru76 2.06, Ru106 2.10, Ru97 2.12", "C134": "H135 1.09, H137 1.10, Al133 2.10, Ru76 2.16", "H136": "O101 1.08"}, "bader_charges_e": {"Ru76": 1.18, "O101": -1.04, "C134": -0.82, "H136": 0.55, "sum over the atoms from the gas": 0.77}, "moments_muB": {"cell": -3.37, "Ru76": -0.61, "O101": -0.02, "C134": 0.01, "H136": 0.0}, "work_function_eV": 5.65, "dipole_e_Å": -0.33, "other_bonds_since_the_reactants": "O123–Al133 formed"}, {"state": "the path's end", "is": "a minimum", "energy_eV": -1.82, "lengths_Å": {"H136–O101": 0.97, "C134–H136": 3.1}, "bonded_neighbours_Å": {"Ru76": "O122 1.93, O104 1.99, O101 2.07, O95 2.08, C134 2.00, Ru65 2.77", "O101": "H136 0.97, Ru76 2.07, Ru97 2.11, Ru106 2.14", "C134": "H137 1.09, H135 1.10, Ru76 2.00, Al133 2.13", "H136": "O101 0.97"}, "bader_charges_e": {"Ru76": 1.27, "O101": -1.1, "C134": -0.65, "H136": 0.63, "sum over the atoms from the gas": 1.01}, "moments_muB": {"cell": -2.56, "Ru76": -0.41, "O101": -0.01, "C134": 0.0, "H136": 0.0}, "work_function_eV": 5.34, "dipole_e_Å": -0.07, "other_bonds_since_the_reactants": "O123–Al133 formed"}], "notes_on_the_results": {"doubts": ["The search met a form of the surface 0.18 eV below the one that it began from, and energies count from the lower. A state that doesn't share that form may be too high by about as much.", "By the path's start, O123–Al133 formed, and Al133–C134 parted too. The energies include that.", "The single point of the surface before the step has a force of 0.10 eV/Å, where the run that made its structure had 0.03.", "The single point of the saddle has a force of 0.14 eV/Å, where the run that made its structure had 0.02."]}}], "other_sorts_that_were_searched": [{"sort": "a reaction in which its Al–C bond parts", "equation": "AlMe₃ → AlCH₃* + C₂H₆*", "outcome": "It fell only from a start that lay far above the reactants."}], "rates": {"about": "Rates are by transition-state theory, from each named method's energies on r²SCAN+rVV10's structures, with a value for each temperature. The spread is the range of the methods' logarithms. rev-vdW-DF2 and optB88-vdW are close kin, so their agreement shows little. Gases are ideal, with their translation, rigid rotation, symmetry number and spin. Calculated vibrations are r²SCAN+rVV10's harmonic ones, of the whole molecule and of the surface's light atoms that it engages. A small imaginary one counts as real, and any under 50 cm⁻¹ is raised to that. Estimated vibrations come from a rule of ours, which turns a gas's rigid motions into soft vibrations and is fitted to calculated ones, so their prefactors are only typical ones. On 919 calculated states, most of them outside that fit, it misses the free energy's thermal part by 12% on average (about 13-fold in a rate at 280 °C), and by far more with bulky ligands, so it's shifted to match a like calculated state where there is one. Every site is taken to cover 0.2 nm², to match the calculated one, to ignore its neighbours and to trap each molecule that strikes it while it's empty. Desorption follows from that by detailed balance. “At once” marks a constant over kT/h, about 10¹³ s⁻¹, where this theory fails and no spread is given. A reaction's rate is how fast an unreacted site is converted for good, if that were its only reaction. A product can fall back until its by-product leaves, or until a further step uses it up, which is assumed to take a second. Only the time that a site spends unreacted is counted, unless a reaction's note says otherwise, so a rate can exceed that step's. A reaction with no barrier, whose product lies below the bound molecule, is taken straight from the gas, with no wait as that molecule, so its rate is an upper limit. The rate includes the wait for a molecule, so it can't exceed the collisions, and methods that all reach that limit may still differ on the barrier. Tunnelling, other conformers and a weakly bound molecule's free gliding are left out, so the spread isn't the whole error. These are single steps on an ideal face, and not rates of growth.", "celsius": [150, 250, 350, 450], "gas_pressure_Pa": 10, "log10_collisions_with_a_site_per_second": [4.5, 4.4, 4.4, 4.4], "the_whole_molecule": {"vibrations": "calculated", "entropy_of_adsorption_J_per_mol_K_at_250_C_and_1_bar": -222, "desorption": {"log10_prefactor_per_second_at_250_C": 19.8, "arrhenius_activation_energy_eV_at_250_C": {"r²SCAN+rVV10": 2.17, "rev-vdW-DF2": 1.6, "optB88-vdW": 1.74}, "log10_rate_constant_per_second": {"r²SCAN+rVV10": [-6.1, -1.1, 2.3, 4.7], "rev-vdW-DF2": [0.7, 4.4, 6.9, 8.6], "optB88-vdW": [-0.9, 3.1, 5.8, 7.7], "spread": [6.8, 5.5, 4.6, 3.9]}}, "log10_share_of_sites_taken_if_it_did_not_react": {"r²SCAN+rVV10": [0.0, 0.0, 0.0, -0.5], "rev-vdW-DF2": [0.0, -0.3, -2.5, -4.3], "optB88-vdW": [0.0, 0.0, -1.4, -3.3], "spread": [0.0, 0.3, 2.5, 3.8]}}, "reactions": [{"equation": "AlMe₃ → AlMe₂* + Me* (path 1 of 2)", "note": "No barrier was found on the path to its product. By r²SCAN+rVV10 at 450 °C its product mostly falls back, so its rate rests on the assumed further step, and would be higher if that is quicker.", "vibrations": "calculated", "log10_rate_of_first_reaching_its_product_per_site_per_second": {"r²SCAN+rVV10": [4.5, 4.4, 4.4, 4.4], "rev-vdW-DF2": [4.5, 4.4, 4.4, 4.4], "optB88-vdW": [4.5, 4.4, 4.4, 4.4], "spread": [0.0, 0.0, 0.0, 0.0]}, "log10_rate_per_site_per_second_if_it_were_the_only_reaction": {"r²SCAN+rVV10": [4.5, 4.4, 4.0, 1.6], "rev-vdW-DF2": [4.5, 3.7, 0.7, -1.5], "optB88-vdW": [4.5, 4.4, 2.3, -0.1], "spread": [0.0, 0.7, 3.3, 3.1]}}, {"equation": "AlMe₃ → AlMe₂* + Me* (path 2 of 2)", "vibrations": "calculated and estimated", "over_its_transition_state_from_the_bound_molecule": {"log10_prefactor_per_second_at_250_C": 13.3, "arrhenius_activation_energy_eV_at_250_C": {"r²SCAN+rVV10": 0.72, "rev-vdW-DF2": 0.45, "optB88-vdW": 0.43}, "log10_rate_constant_per_second": {"rev-vdW-DF2": [8.0, 9.0, 9.7, 10.2], "optB88-vdW": [8.2, 9.2, 9.8, 10.3]}}, "log10_reverse_rate_constant_per_second": {"rev-vdW-DF2": [-4.6, -1.2, 1.1, 2.8], "optB88-vdW": [-5.0, -1.5, 0.8, 2.5]}, "log10_chance_that_a_colliding_molecule_reacts_before_it_leaves": {"r²SCAN+rVV10": [0.0, 0.0, 0.0, 0.0], "rev-vdW-DF2": [0.0, 0.0, 0.0, -1.2], "optB88-vdW": [0.0, 0.0, 0.0]}, "log10_rate_per_site_per_second_if_it_were_the_only_reaction": {"r²SCAN+rVV10": [4.3, 4.4, 4.4, 4.3], "rev-vdW-DF2": [4.5, 4.4, 4.4, 3.1], "optB88-vdW": [4.5, 4.4, 4.4, 4.1], "spread": [0.0, 0.0, 1.2]}}, {"equation": "O–H* + AlMe₃ → O–AlMe₂* + CH₄", "vibrations": "calculated and estimated", "over_its_transition_state_from_the_bound_molecule": {"log10_prefactor_per_second_at_250_C": 13.3, "arrhenius_activation_energy_eV_at_250_C": {"r²SCAN+rVV10": 0.81, "rev-vdW-DF2": 0.24, "optB88-vdW": 0.28}, "log10_rate_constant_per_second": {"r²SCAN+rVV10": [3.6, 5.4, 6.7, 7.6], "rev-vdW-DF2": [10.5, 11.0, 11.4, 11.6], "optB88-vdW": [10.0, 10.6, 11.0, 11.4], "spread": [6.9, 5.6, 4.7, 4.0]}}, "log10_reverse_rate_constant_per_second": {"r²SCAN+rVV10": [3.6, 5.4, 6.6], "rev-vdW-DF2": [4.0, 5.7, 6.9, 7.8], "optB88-vdW": [3.3, 5.1, 7.4]}, "desorption_of_its_by_product": "at once", "log10_chance_that_a_colliding_molecule_reacts_before_it_leaves": {"r²SCAN+rVV10": [0.0, 0.0, 0.0, 0.0], "rev-vdW-DF2": [0.0, 0.0, 0.0, 0.0], "optB88-vdW": [0.0, 0.0, 0.0, 0.0], "spread": [0.0, 0.0, 0.0, 0.0]}, "log10_rate_per_site_per_second_if_it_were_the_only_reaction": {"r²SCAN+rVV10": [3.5, 4.4, 4.4, 4.4], "rev-vdW-DF2": [4.5, 4.4, 4.4, 4.4], "optB88-vdW": [4.5, 4.4, 4.4, 4.4], "spread": [1.0, 0.0, 0.0, 0.0]}}, {"equation": "AlMe₃ → C₃H₈Al* + H*, by C–H scission", "note": "By r²SCAN+rVV10 at 150 °C its product mostly falls back, so its rate rests on the assumed further step, and would be higher if that is quicker. Its path passes through a minimum at -2.77 eV in r²SCAN+rVV10, and its rate includes the wait there, with another state's vibrations standing in for that minimum's. At 150 °C its product mostly returns to that minimum, so that wait rests on the assumed further step, and would be shorter if that is quicker.", "vibrations": "calculated and estimated", "over_its_transition_state_from_the_bound_molecule": {"log10_prefactor_per_second_at_250_C": 13.3, "log10_rate_constant_per_second": {"r²SCAN+rVV10": [-1.4, 1.4, 3.3, 4.7], "rev-vdW-DF2": [3.3, 5.2, 6.5, 7.4], "optB88-vdW": [2.5, 4.5, 5.9, 7.0], "spread": [4.7, 3.8, 3.2, 2.7]}}, "log10_rate_per_site_per_second_if_it_were_the_only_reaction": {"r²SCAN+rVV10": [-11.1, -9.0], "rev-vdW-DF2": [-12.2, -9.9, -8.2, -7.1], "optB88-vdW": [-12.1, -9.7, -8.1, -7.0]}}]}, "notes_on_the_results": {"doubts": ["This is one patch of 1.6 nm², whose sites differ from each other and from other patches', and it has many forms of much the same energy. Its thickness and oxygen content were set, and not calculated. In r²SCAN+rVV10 some of its Ru have weak moments, which weren't checked against a measurement.", "The face has rearranged under the bound molecule, in that 1 of its Ru–O bonds parted. The binding includes that, and no barrier to it was searched for.", "In r²SCAN+rVV10 the sizes of the face's moments grow by 3 μB in all under the bound molecule, and the binding includes that change.", "The search for poses also met a reacted state (AlMe₃ → AlCH₃* + C₂H₆*) at about -5.7 eV in r²SCAN+rVV10, below the bound molecule and every product on the surface that is given. No path to it is given, so the molecule may be held more firmly than these values and rates suggest."]}, "run_times": ["placing of the adsorbate's starts, by geometry alone: 4 s on 4 vCPUs (Intel Xeon).", "relaxations with a learned potential, and not DFT, 2 runs (145 atoms): 2 to 37 s each on one shared H100.", "anneals by molecular dynamics, and relaxations with a learned potential, and not DFT, 5 runs (140 to 145 atoms): 22 to 90 s each on one shared H100.", "search for poses with the learned potential PET-MAD-S 1.6.0 and D3 (145 atoms): 1,376 s on 16 vCPUs (AMD EPYC).", "search for poses with the learned potential PET-OMat-S 1.0.0 and D3 (145 atoms): 1,062 s on 16 vCPUs (AMD EPYC).", "a run of the DFT code that needed more memory, 32 runs (132 to 145 atoms): 1,137 to 6,880 s each on 16 vCPUs (AMD EPYC, Intel Xeon).", "r²SCAN+rVV10 relaxation, with the learned potential PET-MAD choosing the steps, 13 runs (132 to 145 atoms): 624 to 3,581 s each on 32 vCPUs (AMD EPYC, Intel Xeon).", "r²SCAN+rVV10 single point, with a search for lower electronic states, 26 runs (132 to 145 atoms): 903 to 5,644 s each on 16 vCPUs (AMD EPYC, Intel Xeon).", "r²SCAN+rVV10 relaxation of a molecule in the DFT code, with the learned potential PET-MAD choosing the steps, 2 runs (5 to 13 atoms): 16 to 19 s each on 8 vCPUs (AMD EPYC).", "r²SCAN+rVV10 single point of a molecule in the DFT code, with a search for lower electronic states, 2 runs (5 to 13 atoms): 16 to 25 s each on 8 vCPUs (AMD EPYC).", "r²SCAN+rVV10 relaxation, with the learned potential PET-MAD choosing the steps, 5 runs (145 atoms): 81 to 165 s each on one H100.", "search for the step's paths with the learned potential PET-MAD and D3(BJ), 3 runs (145 atoms): 3,296 to 5,106 s each on 32 vCPUs (AMD EPYC, Intel Xeon).", "r²SCAN+rVV10 search for saddles and their ends in the DFT code, with the learned potential PET-MAD choosing the steps, 7 runs (145 atoms): 2,541 to 32,573 s each on 32 vCPUs (AMD EPYC, Intel Xeon).", "r²SCAN+rVV10 search for saddles and their ends in the DFT code, with the learned potential PET-MAD choosing the steps, 4 runs (145 atoms): 407 to 859 s each on one H100.", "r²SCAN+rVV10 relaxation, with the learned potential PET-MAD choosing the steps (132 atoms): 4,828 s on 16 vCPUs (Intel Xeon).", "rev-vdW-DF2 single point of a molecule in the DFT code, with a search for lower electronic states, 2 runs (5 to 13 atoms): 13 to 20 s each on 8 vCPUs (AMD EPYC).", "optB88-vdW single point of a molecule in the DFT code, with a search for lower electronic states, 2 runs (5 to 13 atoms): 9 to 19 s each on 8 vCPUs (AMD EPYC).", "RPBE single point of a molecule in the DFT code, with a search for lower electronic states, 2 runs (5 to 13 atoms): 8 to 14 s each on 8 vCPUs (AMD EPYC).", "rev-vdW-DF2 single point, with a search for lower electronic states, 7 runs (132 to 145 atoms): 614 to 1,927 s each on 16 vCPUs (AMD EPYC, Intel Xeon).", "optB88-vdW single point, with a search for lower electronic states, 7 runs (132 to 145 atoms): 685 to 2,240 s each on 16 vCPUs (AMD EPYC, Intel Xeon).", "RPBE single point, with a search for lower electronic states, 7 runs (132 to 145 atoms): 667 to 1,899 s each on 16 vCPUs (AMD EPYC, Intel Xeon).", "rev-vdW-DF2 single points on 4 structures in the DFT code, with a search for lower electronic states (145 atoms): 5,817 s on 16 vCPUs (Intel Xeon).", "optB88-vdW single points on 4 structures in the DFT code, with a search for lower electronic states (145 atoms): 9,323 s on 16 vCPUs (Intel Xeon).", "RPBE single points on 4 structures in the DFT code, with a search for lower electronic states (145 atoms): 12,072 s on 16 vCPUs (Intel Xeon).", "rev-vdW-DF2 single points on 3 structures in the DFT code, with a search for lower electronic states, 2 runs (145 atoms): 4,026 to 7,229 s each on 16 vCPUs (Intel Xeon).", "optB88-vdW single points on 3 structures in the DFT code, with a search for lower electronic states, 2 runs (145 atoms): 5,357 to 5,753 s each on 16 vCPUs (Intel Xeon).", "RPBE single points on 3 structures in the DFT code, with a search for lower electronic states, 2 runs (145 atoms): 2,005 to 6,051 s each on 16 vCPUs (AMD EPYC, Intel Xeon).", "r²SCAN+rVV10 force constants by finite differences in the DFT code, 12 runs (132 to 145 atoms): 1,087 to 5,372 s each on 32 vCPUs (AMD EPYC, Intel Xeon).", "r²SCAN+rVV10 force constants by finite differences in the DFT code (13 atoms): 360 s on 8 vCPUs (AMD EPYC)."]}